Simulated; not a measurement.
{"formula": "YSi3N5", "space_group": "P2_12_12_1", "property": "electronic permittivity and Born charges", "method": {"name": "HSE06 perturbation theory, with the ions held, on the structure from r²SCAN", "program": "dft", "known_error": "In our tests of HSE06 on 19 crystals without moments, the electronic permittivity was typically 2% from the measured one, and at worst 35% too low."}, "notes": ["Those differ slightly, which adds to the error of any difference between the runs, and can by itself fail a check.", "The indices and the reflectance, at normal incidence, hold well below the gap and above the vibrations, and the polarisability is by Clausius and Mossotti's relation. A single permittivity is a mean over directions, and the single index and the reflectance follow from the mean electronic permittivity. The principal indices are listed lowest first, and the birefringence is their spread.", "Tensors have x along a and y in the plane of a and b, and a Born tensor is that of the atom at its site's listed position, with a row for each direction of the field. An element's sites are numbered in the structure's order.", "The structure's stability wasn't tested in HSE06.", "The remaining notes are on the crystal's structure and ground state.", "The gap in r²SCAN is typically 20 to 30% too narrow, by our tests."], "caution": "Some of these results are doubtful; see the notes after them.", "values": {"electronic_permittivity": 4.64, "refractive_index": 2.15, "principal_refractive_indices": [2.146, 2.156, 2.157], "birefringence": 0.011, "reflectance_below_the_gap": 0.134, "electronic_polarisability_Å3_per_formula_unit": 13.3, "electronic_permittivity_tensor": [[4.65, 0, 0], [0, 4.65, 0], [0, 0, 4.61]], "born_charges_e": [{"site": "Y", "mean": 3.72, "tensor": [[3.84, 0.23, 0.11], [0.26, 3.77, 0.46], [0.05, 0.42, 3.55]]}, {"site": "Si1", "mean": 3.32, "tensor": [[3.42, 0, 0.18], [0.05, 3.41, 0.02], [0.29, -0.15, 3.12]]}, {"site": "Si2", "mean": 3.18, "tensor": [[3.2, 0.06, -0.16], [0.23, 3.29, 0.02], [-0.16, -0.02, 3.05]]}, {"site": "Si3", "mean": 3.24, "tensor": [[3.0, -0.07, -0.3], [-0.01, 3.03, 0.04], [-0.26, 0.11, 3.68]]}, {"site": "N1", "mean": -2.78, "tensor": [[-2.47, -0.16, 0.23], [-0.25, -2.9, -0.73], [0.28, -0.71, -2.96]]}, {"site": "N2", "mean": -2.72, "tensor": [[-2.94, 0.39, -0.16], [0.42, -2.52, -0.06], [-0.07, -0.09, -2.7]]}, {"site": "N3", "mean": -2.63, "tensor": [[-2.33, 0.21, -0.12], [0.18, -2.49, 0.22], [-0.17, 0.43, -3.08]]}, {"site": "N4", "mean": -2.74, "tensor": [[-3.07, -0.28, -0.27], [-0.27, -2.88, 0.21], [-0.3, 0.25, -2.26]]}, {"site": "N5", "mean": -2.59, "tensor": [[-2.66, -0.02, -0.42], [0.02, -2.71, 0.31], [-0.5, 0.11, -2.4]]}]}, "structure": {"cell": {"a": 4.715, "b": 7.74, "c": 11.158}, "sites": [["Y", "4a", 0.0034, 0.0536, 0.3201], ["Si", "4a", 0.0039, 0.7914, 0.5824], ["Si", "4a", 0.0318, 0.6626, 0.8354], ["Si", "4a", 0.0412, 0.9634, 0.0399], ["N", "4a", 0.0782, 0.8431, 0.9163], ["N", "4a", 0.1812, 0.8819, 0.1693], ["N", "4a", 0.183, 0.7045, 0.6994], ["N", "4a", 0.2048, 0.4782, 0.9002], ["N", "4a", 0.2275, 0.1452, 0.9839]], "relaxed_in": "r²SCAN", "starting_structure": "a guess, made by putting other elements into another crystal's structure, and relaxing or resizing it with learned potentials"}, "ground_state": {"method": "r²SCAN", "program": "dft", "energy_above_hull_meV_per_atom": 31, "magnetic_order": "none"}, "notes_on_the_results": {"notes": ["The field's k-mesh was a little too coarse. So HSE06's response is corrected by two thirds of the change that r²SCAN shows from that mesh to a converged one, since HSE06's electronic permittivity changed by about that share in our tests. Uncorrected, the mean electronic permittivity is 4.58."]}, "run_times": {"this_property": ["HSE06 single point (36 atoms, 8 k-points): 44 s on 16 vCPUs (AMD EPYC).", "HSE06 DFPT permittivity and Born charges with their ground state (36 atoms, 8 k-points): 11 min on 16 vCPUs (AMD EPYC).", "r²SCAN DFPT permittivity and Born charges with their ground state (36 atoms, 8 k-points): 62 s on 16 vCPUs (AMD EPYC).", "r²SCAN DFPT permittivity and Born charges with their ground state (36 atoms, 30 k-points, further k-points of its own for the field's response): 28 s on 16 vCPUs (AMD EPYC).", "Together these used 3.5 vCPU-hours."]}}